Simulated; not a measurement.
{"formula": "GdNiAl2", "space_group": "Cmcm", "property": "magnetic ground state among collinear orders", "method": {"name": "r²SCAN", "program": "dft", "known_error": "On compounds whose moments are Gd's in our tests, it told rightly whether a magnet has a net moment or is an antiferromagnet in 74 of 88, and gave a net moment to 14 of the 68 antiferromagnets. Its competing phases and elements may have used one too. Put on one zero, their energies agreed within 0.13 meV per atom in nine of ten, but about one magnetic run in fifty ended in another state."}, "notes": ["The moments are spins alone, and a site's is that within a sphere whose radius is about 0.4 of its atom's shortest bond.", "r²SCAN can choose the wrong magnetic order in a metal."], "caution": "Some of these results are doubtful; see the notes after them.", "values": {"magnetic_order": "ferromagnetic", "kind_of_order_is_decided_in_this_method": true, "net_moment_μB_per_formula_unit": 7.35, "magnetisation_T": 1.19, "site_moments_μB": {"Gd": 7.1, "Ni": -0.06}, "spin_polarisation_at_fermi_level_percent": -40, "list_of_orders": [{"order": "parallel spins", "energy_meV_per_magnetic_atom": 0}, {"order": "spins opposed in half of the Gd–Gd pairs at 3.63 Å, none at 4.06 Å and none at 5.56 Å", "energy_meV_per_magnetic_atom": 7.3}, {"order": "spins opposed in none of the Gd–Gd pairs at 3.63 Å, all at 4.06 Å and half at 5.56 Å", "energy_meV_per_magnetic_atom": 7.7}, {"order": "spins opposed in 1/4 of the Gd–Gd pairs at 3.63 Å, all at 4.06 Å and half at 5.56 Å", "energy_meV_per_magnetic_atom": 9.6}, {"order": "spins opposed in all of the Gd–Gd pairs at 3.63 Å, all at 4.06 Å and half at 5.56 Å", "energy_meV_per_magnetic_atom": 15.6}]}, "structure": {"cell": {"a": 4.054, "b": 10.357, "c": 6.866}, "sites": [["Gd", "4c", 0, 0.0569, 0.25], ["Ni", "4c", 0, 0.7834, 0.25], ["Al", "8f", 0, 0.3362, 0.056]], "relaxed_in": "r²SCAN", "starting_structure": "a calculated one from the Materials Project"}, "measured": ["The measured magnetic order of its Gd atoms is ferromagnetic, by magnetic measurements, on a polycrystal, at low temperature (Xu et al., Journal of Applied Physics, 2019).", "A real order can be non-collinear, or repeat over a longer distance than any of the few arrangements that are calculated."], "ground_state": {"method": "r²SCAN", "program": "dft", "energy_above_hull_meV_per_atom": 0}, "notes_on_the_results": {"notes": ["By their coarse meshes of k-points, the list's energies can be several meV off.", "The polarisation is averaged over about 0.1 eV, and is negative since it favours the minority spin.", "This is the lowest state found from ten collinear starts. The list's distances and energies, per Gd, are from rougher runs with fewer k-points, on the structure relaxed from parallel spins. With the two compared states relaxed and with the full k-points, the best other state lies 4.8 meV per Gd higher. The list leaves out further states, from +11.9 up."]}}